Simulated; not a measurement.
{"formula": "Y3Pd2In4", "space_group": "P-6", "property": "electric field gradients and quadrupole couplings", "method": {"name": "r²SCAN", "program": "our DFT code", "known_error": "In our tests on 74 crystals, 83 quadrupole couplings of various elements lay typically 10% from the measured ones, and within 25% four times in five, though small ones can be far off."}, "notes": ["The gradients are for atoms at rest. Vzz is the tensor's principal value of largest size. A coupling is the size of eQVzz/h, for the isotope's tabulated quadrupole moment Q (Stone, IAEA, INDC(NDS)-0833, 2021). A site's number counts its element's sites in the structure's order.", "Spin–orbit coupling is left out, which can move the gradients at and beside In. In our tests it moved some heavy elements' by next to nothing, and Bi's in Bi₂Se₃ by over half."], "caution": "Some of these results are doubtful; see the notes after them.", "structure": {"cell": {"a": 7.814, "c": 3.889}, "sites": [["Y", "3j", 0.0242, 0.4134, 0], ["Pd", "1a", 0, 0, 0], ["Pd", "1d", "1/3", "2/3", 0.5], ["In", "1f", "2/3", "1/3", 0.5], ["In", "3k", 0.003, 0.7466, 0.5]], "relaxed_in": "r²SCAN", "starting_structure": "a guess, made by putting other elements into another crystal's structure, and relaxing or resizing it with learned potentials"}, "values": {"sites": {"Y": {"Vzz_1e21_V_per_m2": 1.65, "asymmetry": 0.85}, "Pd1": {"Vzz_1e21_V_per_m2": 6.57, "asymmetry": 0.0, "isotope": "105Pd", "quadrupole_coupling_size_MHz": 105, "highest_NQR_line_MHz": 31.5}, "Pd2": {"Vzz_1e21_V_per_m2": 11.2, "asymmetry": 0.0, "isotope": "105Pd", "quadrupole_coupling_size_MHz": 179, "highest_NQR_line_MHz": 53.7}, "In1": {"Vzz_1e21_V_per_m2": 3.51, "asymmetry": 0.0, "Vzz_axis": "along c", "isotope": "115In", "quadrupole_coupling_size_MHz": 65.5, "highest_NQR_line_MHz": 10.9}, "In2": {"Vzz_1e21_V_per_m2": -4.78, "asymmetry": 0.84, "Vzz_axis": "at right angles to c (towards a neighbouring Pd)", "isotope": "115In", "quadrupole_coupling_size_MHz": 89.3, "highest_NQR_line_MHz": 14.0}}}, "ground_state": {"method": "r²SCAN", "program": "our DFT code", "energy_above_hull_meV_per_atom": 0, "magnetic_order": "none"}, "notes_on_the_results": {"notes": ["At In1, a coarser mesh of k-points changes the gradient by 7%.", "By Löwdin's projections, In1's p orbital along the axis of Vzz holds 0.83 electrons, and the two across it 0.81 each on average; In2's p orbital along the axis of Vzz holds 0.85 electrons, and the two across it 0.75 each on average. These counts move charge from anions to cations, so they compare only between sites with like neighbours, and to about 0.03 electron. In our tests an imbalance of under 0.2 electron followed the gradient poorly.", "The gradient at Pd1 and Pd2 is what is left of large parts that cancel. In our repeats of gradients over 0.3 × 10²¹ V/m² that passed our other checks, our DFT code's and VASP's sizes differed by over a quarter at 3 of 36 sites of Pd and 12 of 55 of Pt.", "At Y, Pd1 and Pd2, a coarser mesh of k-points may change the gradient by up to a quarter, or by 0.04 × 10²¹ V/m² where it is small.", "Where the asymmetry is near 1, Vzz's sign and axis say little."]}, "run_times": {"this_property": ["Our DFT code, r²SCAN single point with electric field gradients, 2 runs (9 atoms): 17 s (1,024 k-points) and 31 s (2,268 k-points) on 16 vCPUs (AMD EPYC).", "Our DFT code, r²SCAN single point (9 atoms, 637 k-points): 44 s on 4 vCPUs (AMD EPYC).", "Together these used 16 vCPU-minutes."]}}